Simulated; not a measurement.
{"formula": "Ba7Ti2Ta4O21", "space_group": "R-3m", "property": "spin–orbit splittings at the band edges", "method": {"name": "r²SCAN with spin–orbit coupling", "program": "dft", "known_error": "In our tests on 11 semiconductors with no atom heavier than tellurium, r²SCAN's split-off energies were typically 5% under the measured ones (in Carrier and Wei, arXiv:cond-mat/0403409), while its gaps are usually too narrow, and its spin splittings have had only one test against measurement (Sakano et al., arXiv:1205.3005)."}, "notes": ["The bands, and so the gap, were made self-consistent with spin–orbit coupling, with no atom moved.", "The crystal has an inversion, which with time reversal keeps every level twofold, so no band's spins are split.", "Coordinates of k are in the reciprocal axes of the conventional cell.", "The remaining notes are on the crystal's structure and ground state.", "In a wide-gap oxide of Ti, V, Nb, Ta, Mo or W, the gap in r²SCAN is typically 0 to 15% below the measured edge of absorption, by our tests."], "values": {"r²SCAN_gap_without_the_coupling_eV": 3.34, "r²SCAN_gap_with_the_coupling_eV": 3.27, "valence_top_at": "zone-boundary point k = (0, 0, 1.5)", "conduction_bottom_at": "Γ", "valence_spin_splitting_meV": 0, "valence_spin_splitting_coefficient_α_eV_Å": 0, "conduction_spin_splitting_meV": 0, "conduction_spin_splitting_coefficient_α_eV_Å": 0}, "structure": {"cell": {"a": 5.767, "c": 49.67}, "sites": [["Ba", "3a", 0, 0, 0], ["Ba", "6c", 0, 0, 0.1503], ["Ba", "6c", 0, 0, 0.2357], ["Ba", "6c", 0, 0, 0.3818], ["Ti", "6c", 0, 0, 0.0747], ["Ta", "6c", 0, 0, 0.3081], ["Ta", "6c", 0, 0, 0.4553], ["O", "9e", 0.5, 0, 0], ["O", "18h", 0.1634, 0.8366, 0.0924], ["O", "18h", 0.1637, 0.8363, 0.4726], ["O", "18h", 0.1643, 0.8357, 0.7127]], "relaxed_in": "r²SCAN", "starting_structure": "a guess, made by putting other elements into another crystal's structure, and relaxing or resizing it with learned potentials"}, "ground_state": {"method": "r²SCAN", "program": "dft", "energy_above_hull_meV_per_atom": 2, "magnetic_order": "none"}, "notes_on_the_results": {"notes": ["Without the coupling, neither edge is a threefold level that lies clear of the other bands, so no split-off energy is given."]}, "run_times": {"this_property": ["r²SCAN+SOC single point with band energies (34 atoms, 25 k-points, with a search for the band edges over many further k-points): 21 s on 16 vCPUs (AMD EPYC)."]}}